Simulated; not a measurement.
{"formula": "LiBaMnS3", "space_group": "P2_1/m", "property": "orbital make-up of the electronic states", "method": {"name": "r²SCAN, with Löwdin's projections of the states", "program": "our DFT code", "known_error": "In our tests on 61 crystals, our DFT code and VASP agreed within 0.05 eV on a centre and 1 point on a share nine times in ten, but another choice of orbitals often changes a share by 10 to 60% of itself, and typically moves a centre by 0.1 eV, or by 0.3 for an early metal's d and 0.7 for a metal's p."}, "notes": ["Our DFT code projects the states on free atoms' orbitals, made orthogonal by Löwdin's method, and our own script averages over energy, so counts and shares are approximate.", "A shell's centre is the mean energy of the middle 80% of its filled states, over all its element's atoms, and its marks are the means around their 10% and 90% points. Its count includes its share of the bonds, so a formally empty shell has one too.", "Energies are from the valence-band top, and states are counted down to −12 eV, or −17 for Ba 5p and S 3p. A shell may have gaps between its marks, so its centre is a mean and needn't be a level. Weight in a distant band can pull a mark far out, and the centre too.", "The shares of the highest filled and the lowest empty state are means over any states that are degenerate with them. Those within 0.3 eV can differ, since a flatter band nearby can outweigh that state.", "The rest of the states lies in shells that aren't named, such as most elements' outer s, or in no orbital, as between the atoms. Most metals' empty p shells aren't projected on, so their neighbours' counts and shares take in part of that weight.", "The empty d shell of Ba is projected on for the shares, and not for the counts.", "The d shell of Ba is wide enough to take in part of the neighbours' states, so its weight in the filled states can be too high.", "These states are calculated without spin–orbit coupling, which would split Ba 5p.", "The remaining notes are on the crystal's structure and ground state.", "r²SCAN can choose the wrong magnetic order, or give one to a crystal that really has none."], "caution": "The crystal's structure or ground state is in some doubt; see the notes after the results.", "values": {"filled_shells": {"Ba 5p": {"electrons_per_atom": 6.0, "centre_eV": -12.83, "lower_mark_eV": -13.3, "upper_mark_eV": -12.0}, "Mn 3d": {"electrons_per_atom": 5.3, "centre_eV": -2.9, "lower_mark_eV": -4.5, "upper_mark_eV": -0.8}, "S 3p": {"electrons_per_atom": 5.1, "centre_eV": -2.43, "lower_mark_eV": -4.5, "upper_mark_eV": -0.7}}, "shares_within_0.3_eV_of_the_valence_band_top_percent": {"S 3p": 67, "Mn 3d": 26, "Ba 5d": 2, "the rest": 4}, "shares_within_0.3_eV_of_the_conduction_band_bottom_percent": {"S 3p": 46, "Mn 3d": 40, "Ba 5d": 4, "the rest": 10}, "shares_of_the_highest_filled_state_percent": {"S 3p": 68, "Mn 3d": 27, "Ba 5d": 2, "the rest": 4}, "shares_of_the_lowest_empty_state_percent": {"Mn 3d": 43, "S 3p": 42, "Ba 5d": 4, "the rest": 11}}, "structure": {"cell": {"a": 6.532, "b": 6.497, "c": 6.899, "beta": 117.03}, "sites": [["Li", "2e", 0.0373, 0.25, 0.1401], ["Ba", "2e", 0.7169, 0.25, 0.5004], ["Mn", "2e", 0.4379, 0.25, 0.9073], ["S", "2e", 0.2111, 0.25, 0.5214], ["S", "4f", 0.2908, 0.0002, 0.0556]], "relaxed_in": "r²SCAN", "starting_structure": "a calculated one from the Alexandria database"}, "ground_state": {"method": "r²SCAN", "program": "our DFT code", "energy_above_hull_meV_per_atom": 29, "magnetic_order": "antiferromagnetic"}, "notes_on_the_results": {"notes": ["The highest energy at which Ba 5p holds most of the states is −12.52 eV, with no empty range between that and the next filled states.", "The remaining notes are on the crystal's structure and ground state.", "The crystal's relaxation began in space group Cmcm with 12 atoms in the primitive cell, and didn't keep that symmetry.", "Without a U, the gap in r²SCAN of a compound with moments on an open d shell can be several times too narrow."]}, "run_times": {"this_property": ["Our DFT code, r²SCAN single point with density of states, 2 runs (24 atoms, 75 k-points, 360-point k-mesh for the density of states, spin-polarised): 85 s to 2.6 min each on 16 vCPUs (Intel Xeon).", "Of these, the runs added for the analysis of the shells (methods run: r²SCAN) used 23 vCPU-minutes.", "Of these, the runs added for the analysis of the band edges (methods run: r²SCAN) used 42 vCPU-minutes.", "A calculation may also rest on runs that weren't added for it."]}}